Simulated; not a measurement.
{"formula": "Cu", "space_group": "Fm-3m", "property": "Bader charges", "method": {"name": "r²SCAN, with Bader's analysis of the density", "program": "our DFT code", "known_error": "In our tests on over 100 crystals, our DFT code's and VASP's mean charges of an element differed by 0.01 e in the median, and by about 0.3 e at most, in perchlorates, where our DFT code's match a calculation with all the electrons."}, "notes": ["A Bader charge is not an oxidation state: in a salt it's usually smaller, and in an alloy it also counts how the atoms share the space.", "Our own script averages the atoms' charges, and gives any maximum of the density on a bond between two like atoms of a non-metal or metalloid to those atoms.", "Electrons between the atoms, as in an electride, count as an atom's unless the density has a maximum there."], "caution": "The crystal's structure or ground state is in some doubt; see the notes after the results.", "values": {"mean_charges_e": {"Cu": 0.0}, "mean_basin_volumes_Å3": {"Cu": 11.4}}, "structure": {"cell": {"a": 3.577}, "sites": [["Cu", "4a", 0, 0, 0]], "relaxed_in": "r²SCAN", "starting_structure": "a calculated one from the Open Quantum Materials Database"}, "ground_state": {"method": "r²SCAN", "program": "our DFT code", "energy_above_hull_meV_per_atom": 0, "magnetic_order": "none"}, "notes_on_the_results": {"notes": ["The remaining notes are on the crystal's structure and ground state.", "The crystal's relaxation began in space group I4/mmm with 1 atom in the primitive cell, and ended within 0.03 Å of the higher symmetry of space group Fm-3m.", "Only estimates put some other structures of this formula higher, so one may still be lower. They rest partly on a stored DFT result in our DFT code's r²SCAN+rVV10, shifted by a fit to the scale of our DFT code's r²SCAN, and partly on structures that a learned potential relaxed, and DFT didn't."]}, "run_times": {"this_property": ["Our DFT code, r²SCAN single point with Bader charges (1 atom, 26×26×26 k-mesh): 2 s on 4 vCPUs (AMD EPYC)."]}}